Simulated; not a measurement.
{"formula": "ScP2S6", "space_group": "R3", "property": "phonon spectrum", "method": {"name": "harmonic phonons by finite displacements in r²SCAN+rVV10", "program": "The DFT code for the forces and phonopy 4.13 for the dynamical matrices, with our own scripts for the force constants, their interpolation and the sums", "known_error": "In our tests on crystals that r²SCAN makes metals without moments, the entropy at 298 K was typically 2% from the measured one and at worst 13% too low (13 crystals), the highest optical frequency at Γ, without any longitudinal shift, typically 4% and at worst 14% (14), and the zone's boundary wasn't tested. Those tests had phonopy's usual interpolation, and not this one, which hasn't been tested against measurement. It's least sure for the softest sound waves, which it can make too stiff or too soft, and so for the displacements, above all in layers, chains or molecules."}, "notes": ["The force constants are from frozen waves at 4 distinct wavevectors, on a superlattice that is at least 12 Å across. The softest waves were calculated again with more k-points.", "The electrons are smeared by 0.15 eV, which weakens any anomaly that comes from the Fermi surface.", "The sums over the modes are given whether or not the crystal survives to each temperature, and leave out anharmonicity, thermal expansion and the electrons' part.", "The k-points can move a metal's low modes far: in our tests a denser mesh raised one by half in one metal, and made a large imaginary one real in another.", "An instability that the Fermi surface causes between the calculated wavevectors could be missed, as could a weak one to a uniform strain.", "The Debye temperature is that of a Debye spectrum with the same mean frequency, and can lie far from the usual one, which rests on the sound waves.", "Wavevectors q are in the reciprocal axes of the conventional cell."], "caution": "Some of these results are doubtful; see the notes after them.", "structure": {"cell": {"a": 6.071, "c": 19.154}, "sites": [["Sc", "3a", 0, 0, 0], ["P", "3a", 0, 0, 0.2731], ["P", "3a", 0, 0, 0.393], ["S", "9b", 0.0184, 0.3389, 0.0857], ["S", "9b", 0.0214, 0.6844, 0.9134]], "relaxed_in": "r²SCAN+rVV10", "starting_structure": "a calculated one from the Alexandria database"}, "values": {"has_imaginary_modes": false, "highest_frequency_cm-1": 584, "optical_frequencies_at_gamma_cm-1": [100, 100, 100, 136, 149, 149, 174, 174, 194, 212, 212, 243, 253, 253, 283, 283, 314, 319, 438, 443, 561, 561, 572, 572], "frequencies_at_zone_boundary_cm-1": {"q = (0, 0, 3/2)": [27, 27, 62, 97, 97, 100, 131, 141, 141, 176, 176, 191, 213, 213, 236, 253, 253, 282, 282, 288, 315, 434, 437, 561, 561, 572, 572], "q = (0, 1/2, 1)": [52, 65, 81, 99, 112, 124, 130, 138, 142, 161, 166, 188, 198, 208, 214, 256, 261, 268, 295, 307, 325, 415, 440, 560, 561, 575, 584], "q = (1/2, 0, 1/2)": [54, 62, 78, 96, 114, 122, 124, 139, 146, 162, 167, 188, 201, 203, 209, 256, 262, 265, 297, 309, 330, 418, 441, 559, 561, 574, 584]}, "dispersion_cm-1": {"(ζ, 0, 0)": {"ζ = 0": [0, 0, 0, 100, 100, 100, 136, 149, 149, 174, 174, 194, 212, 212, 243, 253, 253, 283, 283, 314, 319, 438, 443, 561, 561, 572, 572], "ζ = 3/4*": [48, 54, 75, 89, 108, 113, 122, 141, 145, 168, 176, 190, 203, 210, 224, 256, 259, 266, 287, 312, 317, 426, 440, 560, 561, 573, 578], "ζ = 3/2": [52, 65, 81, 99, 112, 124, 130, 138, 142, 161, 166, 188, 198, 208, 214, 256, 261, 268, 295, 307, 325, 415, 440, 560, 561, 575, 584]}, "(ζ, ζ, 0)": {"ζ = 0": [0, 0, 0, 100, 100, 100, 136, 149, 149, 174, 174, 194, 212, 212, 243, 253, 253, 283, 283, 314, 319, 438, 443, 561, 561, 572, 572], "ζ = 1/3*": [66, 75, 82, 100, 102, 119, 129, 140, 155, 156, 161, 184, 200, 205, 208, 247, 269, 286, 289, 300, 330, 414, 440, 559, 561, 576, 583], "ζ = 1/2": [52, 65, 81, 99, 112, 124, 130, 138, 142, 161, 166, 188, 198, 208, 214, 256, 261, 268, 295, 307, 325, 415, 440, 560, 561, 575, 584]}, "(0, 0, ζ)": {"ζ = 0": [0, 0, 0, 100, 100, 100, 136, 149, 149, 174, 174, 194, 212, 212, 243, 253, 253, 283, 283, 314, 319, 438, 443, 561, 561, 572, 572], "ζ = 3/4*": [20, 20, 44, 96, 99, 101, 134, 144, 146, 174, 177, 193, 211, 214, 240, 252, 254, 282, 283, 301, 317, 436, 440, 560, 562, 572, 573], "ζ = 3/2": [27, 27, 62, 97, 97, 100, 131, 141, 141, 176, 176, 191, 213, 213, 236, 253, 253, 282, 282, 288, 315, 434, 437, 561, 561, 572, 572]}}, "density_of_states": {"bin_width_cm-1": 40, "percent_of_modes": [1, 8, 13, 12, 11, 10, 11, 9, 3, 0, 5, 2, 0, 3, 12]}, "mean_frequency_cm-1": 256, "mean_frequency_by_element_cm-1": {"Sc": 200, "P": 356, "S": 232}, "debye_temperature_of_the_mean_frequency_K": 491, "widest_gap_cm-1": 116, "branch_groups": [{"branches": 11, "range_cm-1": [0, 177], "kinetic_energy_percent": {"S": 77, "Sc": 12, "P": 11}}, {"branches": 10, "range_cm-1": [184, 330], "kinetic_energy_percent": {"S": 63, "P": 21, "Sc": 17}}, {"branches": 2, "range_cm-1": [413, 443], "kinetic_energy_percent": {"S": 86, "P": 14}}, {"branches": 2, "range_cm-1": [559, 562], "kinetic_energy_percent": {"P": 60, "S": 40}}, {"branches": 2, "range_cm-1": [572, 584], "kinetic_energy_percent": {"P": 61, "S": 39}}], "zero_point_energy_meV_per_atom": 47.6, "vibrational_free_energy_meV_per_atom": {"50 K": 47, "100 K": 44, "200 K": 30, "298 K": 6, "600 K": -106, "1000 K": -312}, "vibrational_entropy_J_per_K_mol_atoms": {"50 K": 2.7, "100 K": 8.4, "200 K": 19.0, "298 K": 27.0, "600 K": 43.0, "1000 K": 55.4}, "isochoric_heat_capacity_J_per_K_mol_atoms": {"50 K": 5.2, "100 K": 11.8, "200 K": 18.6, "298 K": 21.4, "600 K": 23.9, "1000 K": 24.6}, "isochoric_specific_heat_at_298_K_J_per_g_K": 0.643, "mean_on_site_force_constant_N_per_m": {"Sc": 129, "P": 299, "S": 142}, "rms_displacement_along_one_axis_at_298_K_Å": {"Sc": 0.118, "P": 0.109, "S": 0.129}, "rms_displacement_along_one_axis_at_0_K_Å": {"Sc": 0.052, "P": 0.051, "S": 0.059}, "rms_displacement_by_axis_at_298_K_Å": {"Sc": {"c": 0.133, "perpendicular to c": 0.109}, "P": {"c": 0.117, "perpendicular to c": 0.105}, "S": {"c": 0.137, "perpendicular to c": 0.124}}}, "ground_state": {"method": "r²SCAN+rVV10", "program": "dft", "energy_above_hull_meV_per_atom": 96, "magnetic_order": "none"}, "notes_on_the_results": {"notes": ["For the interpolation, each force constant is shared among its pair's periodic images, with weights that fall as the seventh power of their distance, and the shares are then adjusted to meet Born and Huang's conditions of rotational invariance and zero stress. That leaves the modes at the superlattice's own wavevectors as they were calculated.", "The zone's boundary is listed only where a wave doubles the cell. The softest mode there has 63% of its kinetic energy on S, 21% on P and 16% on Sc, and moves the atoms mostly perpendicular to c.", "The displacements are rough, since they rest on long waves that slide layers, chains or molecules past one another.", "The dispersion's lines are in the reciprocal axes of the conventional cell, and run from Γ up to the wave that doubles the primitive cell. A point with * is interpolated, which is least sure for the lowest branches, and can make a real mode imaginary, or an imaginary one real."]}, "run_times": {"this_property": ["r²SCAN+rVV10 single point, 92 runs: from 8 s (9 atoms, 288 k-points) to 89 s (18 atoms, 392 k-points) on 16 vCPUs, summing to 42 min.", "phonopy, phonon spectrum and thermal properties from given force constants (9 atoms): 2 s on 4 vCPUs (Intel Xeon).", "phonopy, phonon spectrum and thermal properties from given force constants (9 atoms): 3 s on 1 vCPU (Intel Xeon).", "phonopy, phonon density of states from given force constants (9 atoms): 1 s on 1 vCPU (Intel Xeon).", "phonopy, phonon dispersion from given force constants (9 atoms): 1 s on 1 vCPU (Intel Xeon).", "Together these used 11 vCPU-hours."]}}